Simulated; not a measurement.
{"formula": "Mg6CuIn3", "space_group": "P2_1/m", "property": "Bader charges", "method": {"name": "r²SCAN, with Bader's analysis of the density", "program": "our DFT code", "known_error": "In our tests on over 100 crystals, our DFT code's and VASP's mean charges of an element differed by 0.01 e in the median, and by about 0.3 e at most, in perchlorates, where our DFT code's match a calculation with all the electrons."}, "notes": ["Sites are numbered by element in the order of the structure's list, and are given only where an element's atoms differ by 0.05 e or more.", "A Bader charge is not an oxidation state: in a salt it's usually smaller, and in an alloy it also counts how the atoms share the space.", "Our own script averages the atoms' charges, and gives any maximum of the density on a bond between two like atoms of a non-metal or metalloid to those atoms.", "Electrons between the atoms, as in an electride, count as an atom's unless the density has a maximum there."], "values": {"mean_charges_e": {"Mg": 1.32, "Cu": -2.65, "In": -1.76}, "charges_of_unlike_sites_e": {"Mg1": 1.46, "Mg2": 1.38, "Mg3": 1.11, "Mg4": 1.37, "Mg5": 1.22, "Mg6": 1.39, "In1": -2.0, "In2": -1.89, "In3": -1.39}, "mean_basin_volumes_Å3": {"Mg": 9.4, "Cu": 36.7, "In": 42.4}}, "structure": {"cell": {"a": 8.678, "b": 4.608, "c": 11.234, "beta": 101.65}, "sites": [["Mg", "2e", 0.0191, 0.25, 0.3574], ["Mg", "2e", 0.0787, 0.25, 0.0884], ["Mg", "2e", 0.3865, 0.25, 0.9841], ["Mg", "2e", 0.4331, 0.25, 0.596], ["Mg", "2e", 0.6782, 0.25, 0.231], ["Mg", "2e", 0.7849, 0.25, 0.5229], ["Cu", "2e", 0.1285, 0.25, 0.5967], ["In", "2e", 0.0801, 0.25, 0.8179], ["In", "2e", 0.3556, 0.25, 0.3199], ["In", "2e", 0.6685, 0.25, 0.859]], "relaxed_in": "r²SCAN", "starting_structure": "a calculated one from the Alexandria database"}, "ground_state": {"method": "r²SCAN", "program": "our DFT code", "energy_above_hull_meV_per_atom": 87, "magnetic_order": "none"}, "run_times": {"this_property": ["Our DFT code, r²SCAN single point with Bader charges (20 atoms, 210 k-points): 46 s on 16 vCPUs (Intel Xeon)."]}}